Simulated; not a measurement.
{"formula": "AgPdCl2F4", "space_group": "P-1", "property": "orbital make-up of the electronic states", "method": {"name": "r²SCAN, with Löwdin's projections of the states", "program": "our DFT code", "known_error": "In our tests on 61 crystals, our DFT code and VASP agreed within 0.05 eV on a centre and 1 point on a share nine times in ten, but another choice of orbitals often changes a share by 10 to 60% of itself, and typically moves a centre by 0.1 eV, or by 0.3 for an early metal's d and 0.7 for a metal's p."}, "notes": ["Our DFT code projects the states on free atoms' orbitals, made orthogonal by Löwdin's method, and our own script averages over energy, so counts and shares are approximate.", "A shell's centre is the mean energy of the middle 80% of its filled states, over all its element's atoms, and its marks are the means around their 10% and 90% points. Its count includes its share of the bonds, so a formally empty shell has one too.", "What a shell has below the lowest energy that is counted, as in the 2s bands of N, O and F, is left out, so its count can be short.", "Energies are from the Fermi level, and states are counted down to −12 eV. A shell may have gaps between its marks, so its centre is a mean and needn't be a level. Weight in a distant band can pull a mark far out, and the centre too.", "Densities of states are of both spins, and are converged to about 5%, except beside narrow peaks and in dips. Those at the Fermi level are averaged over about 0.1 eV, so beside a steep edge they take in its tail.", "The rest of the states lies in shells that aren't named, such as most elements' outer s, or in no orbital, as between the atoms. Most metals' empty p shells aren't projected on, so their neighbours' counts and shares take in part of that weight.", "The remaining notes are on the crystal's structure and ground state.", "Without a U, r²SCAN can turn an insulating oxide or halide with moments into a metal.", "r²SCAN can give a metal moments that are too large, or that the real one lacks, and can choose the wrong order."], "caution": "The crystal's structure or ground state is in some doubt; see the notes after the results.", "structure": {"cell": {"a": 4.936, "b": 5.618, "c": 5.629, "alpha": 69.83, "beta": 64.78, "gamma": 68.21}, "sites": [["Ag", "1a", 0, 0, 0], ["Pd", "1h", 0.5, 0.5, 0.5], ["Cl", "2i", 0.5026, 0.7492, 0.75], ["F", "2i", 0.1825, 0.3553, 0.806], ["F", "2i", 0.1928, 0.7848, 0.3709]], "relaxed_in": "r²SCAN", "starting_structure": "a calculated one, made by putting other elements into a structure from the Materials Project or the Crystallography Open Database and relaxing it with the learned potential PET-OMat"}, "values": {"filled_shells": {"Ag 4d": {"electrons_per_atom": 9.4, "centre_eV": -2.8, "lower_mark_eV": -4.8, "upper_mark_eV": -1.1}, "Pd 4d": {"electrons_per_atom": 7.8, "centre_eV": -3.99, "lower_mark_eV": -6.3, "upper_mark_eV": -0.9}, "Cl 3p": {"electrons_per_atom": 5.2, "centre_eV": -2.56, "lower_mark_eV": -5.2, "upper_mark_eV": -0.6}, "F 2p": {"electrons_per_atom": 5.6, "centre_eV": -3.28, "lower_mark_eV": -5.7, "upper_mark_eV": -1.2}}, "states_at_the_fermi_level_per_eV_per_atom": 0.26, "mean_states_per_eV_per_atom_in_ranges_from_the_fermi_level": {"−1.5 to 0 eV": 0.74, "−0.3 to 0 eV": 0.25, "0 to 0.3 eV": 0.32, "0 to 1.5 eV": 0.21}, "shares_at_the_fermi_level_percent": {"Cl 3p": 53, "Ag 4d": 23, "F 2p": 11, "Pd 4d": 10, "the rest": 3}, "states_at_the_fermi_level_per_eV_per_atom_of_its_element": {"Ag 4d": 0.49, "Pd 4d": 0.2, "Cl 3p": 0.56, "F 2p": 0.057}}, "ground_state": {"method": "r²SCAN", "program": "our DFT code", "energy_above_hull_meV_per_atom": 34, "magnetic_order": "ferromagnetic", "kind_of_order_is_decided_in_this_method": false}, "notes_on_the_results": {"notes": ["Within 1.5 eV of the Fermi level the density of states, per eV and atom and averaged over about 0.1 eV, is highest (1.48) at −0.95 eV. It stays above half of that from −1.18 to −0.68 eV. Unaveraged, it is under 0.002, as in a gap or a very light band, from about +0.43 to +0.93 eV.", "The remaining notes are on the crystal's structure and ground state.", "The magnetic order is undecided, since the lowest states are too close to rank with confidence."]}, "run_times": {"this_property": ["Our DFT code, r²SCAN single point with density of states (8 atoms, 392 k-points, 2,535-point k-mesh for the density of states, spin-polarised): 84 s on 16 vCPUs (AMD EPYC)."]}}